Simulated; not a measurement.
{"formula": "Mn2CrTe4", "space_group": "Imma", "property": "band gap", "method": {"name": "HSE06, without phonons or spin–orbit coupling", "program": "dft", "known_error": "In our tests HSE06 and r²SCAN disagreed on which magnets are half-metals, as on Co₂MnSi and Co₂FeSi, and we have no test of one spin's gap against measurement."}, "notes": ["HSE06 exaggerates a metal's splitting of the spins, and can make a half-metal of one that really has no such gap, or no moments.", "The calculation keeps the crystal's symmetry, so it could miss a gap that needs orbitals or charges to order, or atoms to pair.", "The remaining notes are on the crystal's structure and ground state.", "r²SCAN+rVV10 can give a metal moments that are too large, or that the real one lacks, and can choose the wrong order."], "caution": "The crystal's structure or ground state is in some doubt; see the notes after the results.", "values": {"band_gap_eV": 0.0, "gap_of_one_spin_eV": 1.11}, "structure": {"cell": {"a": 7.969, "b": 8.003, "c": 11.215}, "sites": [["Mn", "4a", 0, 0, 0], ["Mn", "4c", 0.25, 0.25, 0.25], ["Cr", "4b", 0, 0, 0.5], ["Te", "8h", 0, 0.0097, 0.2512], ["Te", "8i", 0.2451, 0.25, 0.5007]], "relaxed_in": "r²SCAN+rVV10", "starting_structure": "a calculated one from the Alexandria database"}, "ground_state": {"method": "r²SCAN+rVV10", "program": "dft", "energy_above_hull_meV_per_atom": 53, "band_gap_eV": 0.0, "band_gap_with_spin_orbit_eV": 0.0, "magnetic_order": "ferromagnetic"}, "notes_on_the_results": {"notes": ["It is a half-metal in HSE06: the minority spin has a gap of 1.11 eV, with the Fermi level about 0.2 eV above the gap's lower edge.", "In r²SCAN+rVV10 it is a half-metal too.", "The remaining notes are on the crystal's structure and ground state.", "Another structure of this formula, one built by analogy in space group C2/m, lies 24 meV per atom below the crystal."]}, "run_times": {"this_property": ["HSE06 single point with band energies (14 atoms, 48 k-points, bands at 6 k-points, spin-polarised): 93 s on 16 vCPUs (AMD EPYC).", "HSE06 single point with band energies (14 atoms, 48 k-points, bands at 6 k-points, spin-polarised): 54 s on 32 vCPUs (AMD EPYC).", "PBEsol+U single point, 6 runs (14 atoms, 2×2×2 k-mesh, spin-polarised): 10 to 31 s each on 4 vCPUs, summing to 2.1 min.", "PBEsol+U search for the lowest filling of the orbitals (14 atoms, 2×2×2 k-mesh, spin-polarised, light settings): 46 s on 4 vCPUs (Intel Xeon).", "Together these used 65 vCPU-minutes."]}}